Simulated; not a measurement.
{"film": "amorphous InGaZnO₄ (cooled at 3 K/ps)", "atoms_in_a_cell": {"In": 24, "Ga": 24, "Zn": 24, "O": 96}, "method": "Plane-wave PAW calculations in our DFT code, on periodic amorphous cells of about 72 metal atoms, which a learned potential quenched and r²SCAN relaxed. The other methods are single points there, and the nuclei are at rest. DD-PBE0 has 1/ε∞ of exact exchange, and HISS is a double range-separated hybrid. DD-RSH-CAM has Thomas and Fermi's range here, counting the d shells, which isn't fitted to ε(q) as the published method's is. In the gaps that share is 0.275 and that range 1.29 Å⁻¹, while for ε∞ DD-PBE0's share is 1.11 over r²SCAN's ε∞ of the cell. The structures are from the one k-point (¼, ¼, ¼), and the levels and masses from a 2×2×2 mesh that includes Γ. Permittivities are by perturbation theory, with the field on a shifted 2×2×2 mesh. The middle of the smooth cutoff is at 540 eV, or 510 in the hybrids and 570 in TASK, and the ageing's trials were at 330.", "film's_making": "The film is modelled by 8 cubic, periodic and stoichiometric cells of 168 atoms, with no surface and no hydrogen of their own. A learned potential cooled each from a melt, at 3 K/ps from 1,900 to 700 K, at no pressure. r²SCAN relaxed the cells to zero pressure, though a cube keeps a shear stress of about 1 GPa, and aged them: it put a vacancy (neutral, and +2) or a proton at each O, or a hydride beside each metal atom, relaxed, undid that and relaxed again, and kept any form that was over 0.04 eV lower with no O–O or metal–metal bond. A wider search can still find lower ones. A sputtered or ALD film isn't made so, and its structure may differ.", "definitions": "The gap is from the highest filled level to the lowest empty one. The former is a localised tail state, so it isn't a Tauc gap. An edge's zero is the electrostatic potential within 0.5 Å of the O nuclei, less the free atom's, as a mean. It depends on the PAW datasets, so only changes between films in one method mean anything. Those aren't band offsets, since the zero moves with O's neighbours, as a core level does. The mass is the mean of three at the conduction band's minimum, with no carriers. The ions' part is harmonic and at fixed strain, and one soft mode can raise it greatly, so a film's is its cells' median. A metal atom is bonded to each O within 2.65 Å for In, 2.4 for Ga and 2.5 for Zn. The number of atoms that a state is spread over is the inverse of the sum of their shares' squares. Bragg strength is the mean of the three largest |⟨exp(ik·r)⟩|², and crystal-like atoms are counted by Steinhardt's q₆, each for the more ordered of the cations and the anions. A cell that passed 0.35 or 25% was dropped.", "known_errors": "In one cell of InGaZnO₄, Γ alone gave gaps within 0.05 eV (1.1%) of this mesh's in r²SCAN, TASK, HSE06, PBE0, DD-RSH-CAM and G₀W₀, and finer meshes raised r²SCAN's ε∞ by 0.4%. G₀W₀'s gap there, at Γ, was 21% wider from HSE06 than from r²SCAN. Before any ageing, eight cells of InGaZnO₄ that were three times as large had mean gaps at Γ 11 ± 4% narrower in r²SCAN and 7 ± 2% in HSE06 than eight of this size (with standard errors). So the gap isn't converged in size, probably since a larger cell holds a deeper tail state. In r²SCAN those cells were 1.3 ± 0.8% denser, and their mean bonds 0.1 to 0.2% longer. For ten cells drawn at random across the films, r²SCAN in VASP (at 600 eV, with its own PAW datasets) gave gaps at Γ 1.2 to 2.7% narrower than our DFT code's, and pressures of 0.8 to 1.1 GPa, which our DFT code's stiffnesses turn into 0.8 to 1.2% more volume. With harder datasets, at 750 eV and Γ alone, one of them had −0.6 GPa.", "lab_check": "Against measured films, r²SCAN's densities of InGaZnO₄, In₂O₃ and Ga₂O₃ were 2.3% off and the peaks of six bond lengths 0.9% (root mean squares), within our bars of 5 and 2%. Ten measured gaps, of eight compositions from In:Ga:Zn 1:0:1 to Ga₂O₃, were compared with the nearest of ours. On average HSE06's were 21% too narrow, which misses our bar of 15%, r²SCAN's 56%, TASK's 25% and those of G₀W₀ on r²SCAN 6%, while HISS's were 8% too wide, DD-PBE0's 9% and DD-RSH-CAM's 34%. A measured gap is an extrapolated onset, which leaves out the tail states that set these. HSE06's changes with composition were off by 18% of the measured changes (0.14 eV), within our bar of 50%. With no bar set, for InGaZnO₄ and Ga₂O₃ the root of DD-PBE0's ε∞ was 3 to 5% under the refractive index at 620 to 980 nm, and that ε∞ with the ions' part was 1 and 10% over the static permittivity. The masses and edges weren't checked.", "cell": 5, "structure_in_r²SCAN": {"cube's_side_Å": 12.8775, "positions_Å": ["In 10.527 10.952 3.748", "In 0.538 10.926 9.116", "In 11.009 8.788 9.396", "In 12.664 12.581 6.661", "In 4.990 7.769 2.896", "In 8.815 2.531 1.770", "In 12.074 6.883 11.736", "In 3.286 4.771 1.032", "In 3.419 11.185 1.116", "In 7.042 10.203 1.803", "In 0.513 4.106 10.641", "In 5.277 1.057 9.256", "In 5.247 6.742 9.352", "In 2.205 8.244 1.440", "In 8.249 8.375 11.300", "In 3.461 11.760 7.505", "In 11.867 0.736 10.413", "In 2.952 10.731 4.297", "In 5.605 0.512 5.474", "In 8.470 7.893 4.279", "In 9.331 0.847 6.676", "In 8.686 1.181 11.491", "In 7.883 3.332 4.670", "In 9.938 4.116 12.148", "Ga 6.061 0.488 1.834", "Ga 12.846 8.631 3.794", "Ga 5.154 8.751 12.282", "Ga 6.225 10.991 8.220", "Ga 2.280 1.149 5.370", "Ga 6.010 6.296 5.983", "Ga 11.827 5.122 7.616", "Ga 1.157 9.466 11.862", "Ga 10.502 6.030 1.896", "Ga 3.715 3.893 10.559", "Ga 10.028 10.233 6.637", "Ga 4.181 2.509 3.620", "Ga 6.192 10.113 5.245", "Ga 5.009 3.576 6.622", "Ga 0.987 6.693 5.859", "Ga 4.349 0.738 12.079", "Ga 10.262 3.220 9.303", "Ga 0.522 9.437 6.438", "Ga 7.413 3.286 8.806", "Ga 8.960 6.075 9.353", "Ga 0.933 2.704 2.683", "Ga 9.300 11.394 9.352", "Ga 7.626 7.281 1.215", "Ga 10.888 4.130 4.313", "Zn 3.826 10.890 10.573", "Zn 5.926 5.725 11.981", "Zn 12.418 10.777 1.355", "Zn 6.810 11.394 11.296", "Zn 0.857 12.746 2.964", "Zn 2.583 6.606 11.108", "Zn 8.118 12.626 3.879", "Zn 3.502 5.324 4.610", "Zn 7.737 8.284 7.693", "Zn 6.224 2.901 12.174", "Zn 11.760 0.621 0.913", "Zn 2.508 5.056 7.998", "Zn 11.171 1.173 4.161", "Zn 0.629 5.619 2.964", "Zn 1.262 7.406 8.727", "Zn 6.079 4.681 2.178", "Zn 1.729 1.666 8.842", "Zn 11.082 10.796 11.527", "Zn 9.203 12.174 0.960", "Zn 10.286 8.925 1.163", "Zn 3.911 8.189 6.440", "Zn 12.804 2.727 6.028", "Zn 1.228 0.848 12.407", "Zn 8.873 5.464 6.645", "O 8.129 2.925 12.606", "O 8.398 8.934 0.584", "O 9.883 0.002 10.257", "O 6.686 9.047 3.775", "O 5.540 11.601 1.477", "O 9.223 4.924 4.890", "O 1.436 4.248 1.852", "O 9.854 12.661 4.739", "O 11.419 10.932 9.523", "O 6.929 9.885 6.924", "O 7.081 2.045 10.206", "O 11.720 4.287 5.994", "O 9.162 4.457 10.227", "O 12.286 9.027 11.319", "O 7.857 12.406 12.463", "O 11.963 3.780 8.893", "O 6.550 11.766 4.616", "O 0.632 1.343 1.460", "O 10.256 6.021 7.927", "O 5.313 4.814 10.243", "O 0.742 7.504 2.627", "O 9.823 2.623 3.736", "O 0.575 6.261 10.258", "O 9.599 8.969 7.865", "O 3.572 6.699 1.703", "O 0.666 5.824 7.478", "O 9.429 9.938 10.586", "O 1.635 7.734 12.361", "O 9.205 7.290 2.480", "O 6.310 4.503 5.639", "O 4.365 9.935 5.640", "O 0.743 0.167 4.886", "O 2.024 8.057 6.660", "O 5.406 7.339 7.402", "O 7.690 5.006 8.163", "O 7.728 7.087 6.019", "O 3.761 9.920 12.358", "O 3.258 0.486 8.823", "O 11.847 12.323 2.633", "O 7.598 1.467 5.606", "O 0.037 8.873 8.317", "O 1.461 11.030 7.214", "O 2.375 2.103 3.736", "O 7.142 3.289 2.784", "O 11.355 1.315 6.319", "O 10.002 1.137 0.630", "O 11.809 10.663 6.233", "O 7.827 0.663 2.229", "O 4.242 4.244 3.067", "O 0.178 0.185 8.729", "O 1.092 9.877 4.621", "O 1.244 10.159 0.738", "O 5.295 4.406 0.359", "O 12.471 12.561 12.131", "O 2.329 3.650 9.315", "O 2.572 12.030 2.764", "O 4.516 10.423 8.763", "O 3.461 12.566 5.546", "O 1.492 1.997 6.811", "O 1.912 10.430 10.504", "O 12.446 2.738 3.932", "O 4.666 6.948 4.829", "O 3.563 9.402 2.635", "O 6.450 9.505 11.258", "O 10.681 10.760 0.496", "O 10.554 2.371 10.923", "O 9.066 2.477 8.108", "O 7.512 7.359 9.455", "O 7.619 6.543 12.395", "O 11.119 7.229 0.654", "O 3.076 6.634 9.171", "O 8.762 11.058 2.557", "O 10.107 7.194 10.511", "O 3.778 4.906 6.592", "O 4.683 7.203 11.405", "O 11.586 5.464 3.240", "O 5.777 2.744 8.029", "O 7.432 11.562 9.426", "O 11.911 4.782 11.984", "O 0.748 1.989 10.841", "O 5.606 12.623 7.485", "O 9.715 4.506 1.271", "O 5.433 1.490 0.450", "O 6.659 6.457 2.579", "O 4.359 2.260 5.517", "O 5.179 1.044 3.354", "O 11.582 9.468 2.765", "O 5.101 12.419 10.875", "O 4.403 2.246 10.977", "O 9.469 9.585 5.001", "O 1.625 5.554 4.638", "O 5.903 8.524 1.090", "O 2.870 12.819 12.703", "O 9.455 11.798 7.500", "O 12.490 7.878 5.463", "O 2.625 4.703 11.857"], "greatest_shear_stress_from_being_held_cubic_GPa": 1.4}, "network_in_r²SCAN": {"percent_of_atoms_by_their_number_of_bonds": {"In": {"4": 4, "5": 58, "6": 38}, "Ga": {"4": 75, "5": 21, "6": 4}, "Zn": {"4": 62, "5": 38}, "O": {"3": 51, "4": 48, "5": 1}}, "bonds'_quartiles_Å": {"In–O": [2.1, 2.149, 2.224], "Ga–O": [1.837, 1.865, 1.894], "Zn–O": [1.941, 2.003, 2.085]}, "percent_of_linked_polyhedra_that_share": {"a corner": 81, "an edge": 19, "a face": 0}, "radius_of_a_cell's_widest_void_to_the_nuclei_Å": 2.5, "Bragg_strength": 0.22, "percent_of_crystal-like_atoms": 3, "mean_Bader_charges_e": {"In": 1.94, "Ga": 1.94, "Zn": 1.31, "O": -1.3}}, "edge_states_in_HSE06": {"highest_filled": {"atoms_that_it_is_spread_over": 14, "percent_on": {"In": 2, "Ga": 1, "Zn": 15, "O": 82}}, "lowest_empty": {"atoms_that_it_is_spread_over": 148, "percent_on": {"In": 23, "Ga": 12, "Zn": 14, "O": 51}}}, "warnings_on_these_values": ["permittivities: soft_polar_mode"], "values": {"gap, in eV": {"r²SCAN": 1.35, "TASK": 2.31, "HSE06": 2.48, "HISS": 3.39, "DD-PBE0": 3.43, "DD-RSH-CAM": 4.23, "G₀W₀ on r²SCAN": 2.95}, "valence edge against a reference at the O atoms, in eV": {"r²SCAN": -10.1, "TASK": -10.59, "HSE06": -10.95, "HISS": -11.95, "DD-PBE0": -11.54, "DD-RSH-CAM": -12.36}, "conduction edge against a reference at the O atoms, in eV": {"r²SCAN": -8.75, "TASK": -8.28, "HSE06": -8.46, "HISS": -8.55, "DD-PBE0": -8.12, "DD-RSH-CAM": -8.13}, "electron's effective mass, in m₀": {"r²SCAN": 0.235, "TASK": 0.29, "HSE06": 0.26}, "optical permittivity ε∞": {"r²SCAN": 4.03, "DD-PBE0": 3.62}, "ions' part of the static permittivity": {"r²SCAN": 9.2}, "density, in g/cm³": {"r²SCAN": 5.86}, "mean In–O bond, in Å": {"r²SCAN": 2.169}, "mean Ga–O bond, in Å": {"r²SCAN": 1.887}, "mean Zn–O bond, in Å": {"r²SCAN": 2.031}, "mean number of bonds of In": {"r²SCAN": 5.33}, "mean number of bonds of Ga": {"r²SCAN": 4.29}, "mean number of bonds of Zn": {"r²SCAN": 4.38}, "mean number of bonds of O": {"r²SCAN": 3.5}}, "ageing_in_r²SCAN": {"trials": 360, "of_which_lowered_the_cell": 0, "lower_forms_taken": 0, "each_cell's_fall_in_energy_eV": [0.0], "like_trials_afterwards_at_random_sites": 24, "falls_of_over_0.04_eV_in_those": []}, "note_on_the_runs": "A run of the ageing, or of its test, holds dozens to hundreds of relaxations, of which only the longest gives the steps and atoms below. A figure in a warning there is one run's.", "run_times": ["anneals by molecular dynamics, and relaxations with a learned potential, and not DFT, 35 runs (168 atoms): 156 to 1,033 s each on one shared H100.", "r²SCAN relaxation of the atoms and the volume, in our DFT code (168 atoms): 12 s on one H200.", "r²SCAN relaxations that age the cell, in our DFT code (167 atoms): 1,042 s on one H200.", "permittivities by perturbation theory, in r²SCAN and then DD-PBE0, in our DFT code (168 atoms): 157 s on one H200.", "single points in r²SCAN, TASK, HSE06, HISS, DD-PBE0, DD-RSH-CAM, with the search for lower states, in our DFT code (168 atoms): 192 s on one H200.", "G₀W₀ on r²SCAN, in our DFT code (168 atoms): 35 s on one H200.", "effective masses by perturbation theory, in r²SCAN, TASK and HSE06, in our DFT code (168 atoms): 24 s on one H200.", "r²SCAN relaxations that test the cell's ageing, in our DFT code (167 atoms): 93 s on one H200."]}